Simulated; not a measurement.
{"formula": "Na2CeF6", "space_group": "P321", "property": "effective masses", "method": {"name": "r²SCAN without spin–orbit coupling or phonons, as the bare bands' conductivity masses, averaged over each edge's carriers at 300 K", "program": "The DFT code and BoltzTraP2 26.3.1"}, "notes": ["A carrier's mass is the harmonic mean over directions.", "The distance to the next band is the least at one k-point, among the states within 0.1 eV of the edge.", "A density-of-states mass gives the effective density of states at 300 K, and can lie under the conductivity mass where a band isn't parabolic.", "Values are capped at 50 mₑ. A heavier mass is only rough, and the interpolation's noise can make it far too light.", "Coordinates of k are in the reciprocal axes of the conventional cell.", "The remaining notes are on the crystal's structure and ground state.", "The gap of a halide in r²SCAN is typically 25 to 35% too narrow, by our tests."], "caution": "Some of these results are doubtful; see the notes after them.", "values": {"electron_mass_mₑ": "over 50", "electron_masses_by_direction_mₑ": {"in the ab plane": "over 50", "along c": 24}, "electron_density_of_states_mass_mₑ": 28, "effective_density_of_conduction_states_at_300_K_per_cm3": 3.7e+21, "conduction_bottom_at": "A", "distance_to_the_next_conduction_band_eV": 0.04, "hole_mass_mₑ": 5.2, "hole_masses_by_direction_mₑ": {"in the ab plane": 12, "along c": 2.5}, "hole_density_of_states_mass_mₑ": 16, "effective_density_of_valence_states_at_300_K_per_cm3": 1.6e+21, "valence_top_at": "near k = (0, 0.5, 0.36)", "distance_to_the_next_valence_band_eV": 0.0}, "structure": {"cell": {"a": 5.916, "c": 3.707}, "sites": [["Na", "2d", "1/3", "2/3", 0.4408], ["Ce", "1a", 0, 0, 0], ["F", "3e", 0.6281, 0, 0], ["F", "3f", 0.2521, 0, 0.5]], "relaxed_in": "r²SCAN", "starting_structure": "a calculated one from the Materials Project"}, "ground_state": {"method": "r²SCAN", "program": "dft", "energy_above_hull_meV_per_atom": 0, "magnetic_order": "none"}, "notes_on_the_results": {"notes": ["Electrons, whose edge lies at A: 150 mₑ in the ab plane and 23.5 along c, with a harmonic mean of 53. Their density-of-states mass, with all bands and valleys, is 27.9 mₑ. At the edge's own wavevector, the next band lies 0.12 eV higher. Among the states within 0.1 eV of the edge, that vertical distance falls to about 0.04 eV.", "The conduction band may be cerium's 4f, which r²SCAN misplaces."], "on_the_method": {"known_error": "We have no test on bands as narrow as its electrons' and holes', whose masses depend strongly on the functional, and whose real carriers often hop as small polarons."}}, "run_times": {"this_property": ["r²SCAN single point with band energies, 2 runs (9 atoms, 96 k-points): 10 s (bands at 64 k-points) and 12 s (bands at 135 k-points) on 4 vCPUs (AMD EPYC).", "r²SCAN single point with band energies, 3 runs (9 atoms, 96 k-points): from 9 s (bands at 269 k-points) to 16 s (bands at 320 k-points) on 16 vCPUs, summing to 34 s.", "BoltzTraP2, band interpolation and Boltzmann transport (9 atoms, 13 bands, 428 irreducible k-points): 13 s on 4 vCPUs (AMD EPYC).", "Together these used 11 vCPU-minutes."]}}